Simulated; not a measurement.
{"formula": "PuBe13", "space_group": "Fm-3c", "property": "plasma frequency and Fermi velocity", "method": {"name": "r²SCAN", "program": "The DFT code and BoltzTraP2 26.3.1", "known_error": "In our tests on 28 metals, its plasma frequencies missed the measured ones by 13% in the median and were mostly too high, most of all in the magnets Fe and FeSn, at 1.7 and 2.6 times the measured."}, "notes": ["BoltzTraP2 interpolated the bands from 2613 irreducible k-points. The sums over the Fermi surface are at 300 K, without spin–orbit coupling, averaged over magnetic domains. The plasma frequency is Drude's, unscreened. All electrons are taken to have one mean free path λ, which isn't calculated. Correlations that make electrons heavier are left out.", "In reality an actinide's 5f bands are much changed by spin–orbit coupling and by correlation, which are left out, so these figures are only a rough guide wherever those bands reach the Fermi level.", "These are the figures of the magnetic order that is given, and can change much with that order.", "The remaining notes are on the crystal's structure and ground state.", "A partly filled 5f shell has several states in r²SCAN, and a calculation can end in one that is up to 0.1 eV per atom above the lowest, with another gap and another ranking of the magnetic orders. In our tests, r²SCAN's volumes for metals with moments on plutonium ran from 6% too small to 10% too large.", "The ground state's moments on plutonium are the spins alone, without the orbital moments that spin–orbit coupling brings. The real moments on plutonium, and their order, may be quite different, and in many such metals they vanish.", "DFT can miss strong correlation in the 5f bands of plutonium, so the real states at the Fermi level may be quite different.", "r²SCAN can give a metal moments that are too large, or that the real one lacks, and can choose the wrong order."], "values": {"plasma_frequency_eV": 2.51, "rms_fermi_velocity_1e5_m_per_s": 3.35, "resistivity_times_mean_free_path_1e-16_ohm_m2": 29.3}, "structure": {"cell": {"a": 10.235}, "sites": [["Pu", "8a", 0.25, 0.25, 0.25], ["Be", "8b", 0, 0, 0], ["Be", "96i", 0, 0.1138, 0.176]], "relaxed_in": "r²SCAN", "starting_structure": "a calculated one from the Materials Project"}, "ground_state": {"method": "r²SCAN", "program": "dft", "energy_above_hull_meV_per_atom": 0, "magnetic_order": "antiferromagnetic"}, "notes_on_the_results": {"notes": ["On their own k-mesh, these sums have 0.21 states per eV and atom at the Fermi level."]}, "run_times": {"this_property": ["r²SCAN single point with band energies, 13 runs (28 atoms, 7×7×7 k-mesh, spin-polarised): from 63 s (bands at 56 k-points) to 3.6 min (bands at 653 k-points) on 16 vCPUs (AMD EPYC), summing to 31 min.", "BoltzTraP2, band interpolation and Boltzmann transport, 5 runs (28 atoms, 16 bands): from 5 s (56 irreducible k-points) to 39 s (2,613 irreducible k-points) on 4 vCPUs, summing to 65 s.", "Together these used 8.4 vCPU-hours."]}}